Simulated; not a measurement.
{"formula": "TaNiP", "space_group": "Pnma", "property": "Seebeck coefficient against doping and temperature", "of": {"carriers": "electrons"}, "method": {"name": "Boltzmann equation at a constant relaxation time, on r²SCAN's bands with spin–orbit coupling", "program": "The DFT code and BoltzTraP2 26.3.1", "known_error": "In our tests on six undoped semimetals at 300 K, it had the wrong sign in four, and missed the measured coefficients by 9 to 177 μV/K. In later tests with the DFT code on ScAs and WSi₂, whose bands overlap by over 1 eV, it had the right signs, and missed their small coefficients by up to 7 μV/K. Our only test on a doped crystal whose bands overlap by over 0.1 eV in r²SCAN was Cu₃SbSe₄, which is really a semiconductor, and there it missed measured coefficients by up to 340 μV/K."}, "notes": ["BoltzTraP2 interpolated the bands from 818 k-points that symmetry leaves distinct, and misses further points near the edges by about 11 meV.", "Each mass is that of one parabolic band with as many electrons and the same conductivity or Seebeck coefficient. Those are of the electrons alone, and count the undoped crystal's own among them.", "The values without an axis are for grains of all orientations side by side.", "While one sign of carrier conducts, the coefficient depends on how the relaxation time changes with energy, and not on its length. The second set of values has scattering in proportion to the density of states, which in doped crystals missed measurements by more, nearly always falling short, and sometimes had the wrong sign. Among undoped semimetals it had the measured sign in CoSi, NbP, NbAs, TaAs and ScAs, but on r²SCAN's bands not in Fe₂VAl.", "Doping only moves the Fermi level in the static crystal's bands, which is crude at 10²¹ per cm³. Phonon drag and polarons are left out, and whether the crystal can be so doped or so heated isn't calculated."], "caution": "Some of these results are doubtful; see the notes after them.", "values": {"net_doping_per_cm3": [1e+18, 1e+19, 1e+20, 1e+21], "seebeck_coefficient_microvolt_per_K": {"300 K": [23, 22, 13, -44], "600 K": [13, 12, 5, -52], "900 K": [5, 4, 0, -38]}, "seebeck_coefficient_with_scattering_by_density_of_states_microvolt_per_K": {"300 K": [-14, -15, -17, 8], "600 K": [-15, -15, -14, 1], "900 K": [-11, -11, -11, -2]}, "seebeck_coefficient_by_axis_microvolt_per_K": {"a": {"300 K": [8, 7, -1, -40], "600 K": [-1, -2, -9, -55], "900 K": [-5, -6, -10, -44]}, "b": {"300 K": [9, 8, 0, -42], "600 K": [-5, -5, -12, -51], "900 K": [-11, -11, -15, -42]}, "c": {"300 K": [52, 51, 44, -53], "600 K": [44, 43, 35, -49], "900 K": [29, 28, 24, -25]}}, "conductivity_over_relaxation_time_1e18_per_ohm_m_s": {"300 K": [59, 59, 57, 88], "600 K": [75, 75, 75, 90], "900 K": [94, 94, 94, 100]}, "conductivity_over_relaxation_time_by_axis_1e18_per_ohm_m_s": {"a": {"300 K": [63, 63, 62, 100], "600 K": [80, 80, 81, 100], "900 K": [100, 100, 100, 110]}, "b": {"300 K": [56, 56, 56, 91], "600 K": [70, 70, 71, 90], "900 K": [85, 85, 86, 95]}, "c": {"300 K": [59, 59, 54, 70], "600 K": [75, 75, 73, 78], "900 K": [95, 95, 94, 95]}}, "undoped_seebeck_coefficient_microvolt_per_K": {"300 K": 23, "600 K": 13, "900 K": 5}, "undoped_seebeck_coefficient_with_scattering_by_density_of_states_microvolt_per_K": {"300 K": -14, "600 K": -15, "900 K": -11}, "undoped_seebeck_coefficient_by_axis_microvolt_per_K": {"a": {"300 K": 8, "600 K": -1, "900 K": -5}, "b": {"300 K": 9, "600 K": -5, "900 K": -11}, "c": {"300 K": 52, "600 K": 44, "900 K": 29}}, "undoped_conductivity_over_relaxation_time_1e18_per_ohm_m_s": {"300 K": 59, "600 K": 75, "900 K": 94}, "undoped_conductivity_over_relaxation_time_by_axis_1e18_per_ohm_m_s": {"a": {"300 K": 63, "600 K": 80, "900 K": 100}, "b": {"300 K": 56, "600 K": 70, "900 K": 85}, "c": {"300 K": 59, "600 K": 75, "900 K": 95}}, "undoped_carriers_of_each_sign_per_cm3": {"300 K": 2.6e+20, "600 K": 4.2e+20, "900 K": 7.2e+20}, "fermi_level_above_the_conduction_band_bottom_eV": {"300 K": [0.2, 0.2, 0.21, 0.32], "600 K": [0.21, 0.21, 0.22, 0.3], "900 K": [0.21, 0.22, 0.22, 0.29]}, "conductivity_mass_in_electron_masses": {"300 K": [0.22, 0.22, 0.23, 0.33], "600 K": [0.29, 0.29, 0.29, 0.38], "900 K": [0.39, 0.39, 0.39, 0.46]}, "seebeck_mass_in_electron_masses": {"300 K": [0.91, 0.91, 0.98, 1.6], "600 K": [1.2, 1.2, 1.3, 1.6], "900 K": [1.4, 1.5, 1.5, 1.6]}, "highest_power_factor_over_relaxation_time_1e10_W_per_m_K2_s": {"300 K": 17, "600 K": 24, "900 K": 14}, "doping_at_that_power_factor_per_cm3": {"300 K": 1e+21, "600 K": 1e+21, "900 K": 1e+21}, "seebeck_coefficient_at_that_power_factor_microvolt_per_K": {"300 K": -44, "600 K": -52, "900 K": -38}, "overlap_of_these_bands_eV": 0.28}, "structure": {"cell": {"a": 6.085, "b": 3.559, "c": 7.059}, "sites": [["Ta", "4c", 0.021, 0.25, 0.1656], ["Ni", "4c", 0.1512, 0.25, 0.5698], ["P", "4c", 0.2841, 0.25, 0.8777]], "relaxed_in": "r²SCAN", "starting_structure": "a calculated one from the Materials Project"}, "ground_state": {"method": "r²SCAN", "program": "dft", "energy_above_hull_meV_per_atom": 0, "magnetic_order": "none"}, "notes_on_the_results": {"notes": ["The undoped crystal's own electrons and holes change the coefficient by 10 μV/K or more up to 10²⁰ per cm³ at 300 K, up to 10²¹ at 600 K and up to 10²¹ at 900 K, and the second set's often at heavier doping and lower temperature too. Those values, of which some even have their sign reversed, hang on the overlap, and on giving electrons and holes the same relaxation time. r²SCAN can close a real gap. HSE06 gives these bands no gap.", "The bands have an overlap of 0.28 eV, against an overlap of 0.42 eV without spin–orbit coupling. A narrow gap or an overlap can change much with the method, and these results with it.", "Within 0.3 eV of their bottom, the conduction bands have minima at a point near k = (0.5, 0.18, 0.48) (2 valleys, shared by 2 bands), at a point near k = (0, 0.23, 0) (2 valleys, 0.18 eV higher), at a point near k = (0.3, 0, 0.08) (2 valleys, 0.20 eV higher) and at a point near k = (0, 0.06, 0) (2 valleys, 0.25 eV higher). Here k is in the reciprocal axes of the conventional cell. Valleys with a barrier of under 15 meV between them count as one.", "If the real crystal has a gap, even HSE06 may leave it too narrow or closed, since the structure was relaxed without one, which can move the bonds that set it.", "The undoped values hang on the overlap, and the coefficient above all on the assumption that electrons and holes have the same relaxation time. At 300, 600 and 900 K the two sets disagree even in its sign, so the bands alone don't settle it.", "The highest power factor is sought among the dopings of 10¹⁷ to 10²¹ per cm³ that give the coefficient the carriers' own sign, and leave the Fermi level within 0.5 eV of the overlap. At 300, 600 and 900 K it is still rising at one of those limits. At 300, 600 and 900 K its coefficient is under 100 μV/K in size, so the carriers' own conduction of heat would leave a poor thermoelectric."]}, "run_times": {"this_property": ["r²SCAN+SOC single point with band energies, 6 runs (12 atoms, 320 k-points): from 34 s (bands at 60 k-points) to 2.7 min (bands at 255 k-points) on 16 vCPUs, summing to 6.0 min.", "BoltzTraP2, band interpolation and Boltzmann transport (12 atoms, 12 bands, 818 irreducible k-points): 30 s on 4 vCPUs (Intel Xeon).", "BoltzTraP2, band interpolation and search for valleys (12 atoms, 12 bands, 818 irreducible k-points): 25 s on 4 vCPUs (Intel Xeon).", "Together these used 99 vCPU-minutes."]}}